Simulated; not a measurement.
{"formula": "KCl", "space_group": "Fm-3m", "property": "relaxed structure and ground state", "method": {"name": "optB88-vdW", "program": "VASP 6.6.1", "in_general": "The crystal is relaxed with density functional theory in VASP, a plane-wave PAW code, using optB88-vdW, a nonlocal van der Waals functional, with spin. DFT starts from a learned potential's guess (PET-MAD or PET-OMat) where that lies near the starting structure, and from the starting structure too where the guess goes far. A few collinear magnetic orders are tried wherever a moment survives, and the relaxation keeps the starting symmetry unless such an order lowers it. All this is at 0 K, for perfectly ordered crystals, without zero-point energy, spin–orbit coupling or a Hubbard U. VASP gives the energies, forces and stresses, and our own optimiser moves the atoms and the cell, with the stress corrected for the finite cutoff."}, "structure": {"cell": {"a": 6.248}, "sites": [["K", "4a", 0, 0, 0], ["Cl", "4b", 0.5, 0.5, 0.5]], "relaxed_in": "optB88-vdW", "starting_structure": "a measured one from the Crystallography Open Database", "before_relaxation": {"space_group": "Fm-3m", "cell": {"a": 6.288}, "sites": [["K", "4a", 0, 0, 0], ["Cl", "4b", 0.5, 0.5, 0.5]]}}, "values": {"volume_Å3_per_atom": 30.49, "density_g_per_cm3": 2.03, "formation_energy_eV_per_atom": -2.231, "band_gap_eV": 5.15, "least_direct_gap_eV": 5.15, "magnetic_order": "none"}, "measured": ["Measured at 298 K: a = 6.288 Å (Walker et al., American Mineralogist 89, 204, 2004; COD 9003112). The relaxed volume is 1.9% smaller."], "notes_on_the_results": {"notes": ["Relaxed KCl: space group Fm-3m, 2 atoms in the primitive cell, 30.49 Å³ per atom, 2.03 g/cm³", "Neighbours: K has 6 Cl at 3.12 Å [KCl₆ octahedron]. Cl has 6 K at 3.12 Å.", "Formation energy: −2.231 eV per atom, from bcc K (space group Im-3m) and Cl₂ molecules.", "Magnetism: no moments survive from a start with parallel spins.", "Band gap (optB88-vdW): 5.15 eV, direct, at Γ."]}, "run_times": {"this_calculation": ["VASP, optB88-vdW single point, 2 runs (2 atoms): 11 s (4×4×4 k-mesh, spin-polarised, light settings) and 30 s (7×7×7 k-mesh) on 16 vCPUs.", "The learned potential PET-OMat, finite-difference Hessian to precondition DFT's relaxation (2 atoms): 11 s on 4 vCPUs (AMD EPYC).", "VASP, optB88-vdW relaxation (2 atoms, 4×4×4 k-mesh, 4 steps): 25 s on 16 vCPUs (AMD EPYC).", "VASP, optB88-vdW single point with band energies (2 atoms, 5×5×5 k-mesh, bands at 47 k-points): 33 s on 16 vCPUs (AMD EPYC).", "Together these used 27 vCPU-minutes."]}}